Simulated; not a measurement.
{"subject": "Diffusion of one Cu adatom on W(110) with Ta in a quarter of its top layer", "series": ["Adatoms on W(110) with Ta in a quarter of its top layer, in which the adatom changes", "Cu adatoms on W(110), with a solute in a quarter of its top layer, in which the solute changes"], "substrate": "The cell has Ta₄W₆₀ and one adatom, in 10.95 × 10.95 Å at 109°, and is 22.2 Å high. It was cut from the bcc crystal (a = 3.162 Å in r²SCAN+rVV10), with close-packed rows along x, and its lowest 32 atoms are held. The added element's arrangement is a chosen model, p(2×2), and wasn't compared with others, such as mixed, clustered or misfitted ones. The clean slab was relaxed in each semilocal method, also from one random shake, which found nothing lower by over 0.02 eV. No other reconstruction was tried, whatever the real face does.", "method": {"r²SCAN+rVV10": "Plane-wave PAW in the DFT code, with a cutoff of 450 eV (the middle of a smooth one), 3 × 3 k-points centred on Γ, Gaussian smearing of 0.15 eV extrapolated to zero, and a dipole correction. Sites and saddles were run without spin, unless a test of each found a lower magnetic state. Each site and saddle is converged to 0.03 eV/Å on DFT's own forces, and each saddle's DFT curvature along its path is negative or nearly zero, unless a doubt says otherwise. Forces had an SCF tolerance of 1e-6 eV an atom, which is looser than the default. Each energy had the default, and the program's search for lower electronic states.", "PBEsol": "Converged in the same way at its own lattice constant (-0.2%), with a cutoff of 420 eV. Its points began at r²SCAN+rVV10's, and it had no search of its own for other sites or paths.", "RPBE": "Converged in the same way at its own lattice constant (+1.1%), with a cutoff of 420 eV. Its points began at r²SCAN+rVV10's, and it had no search of its own for other sites or paths.", "search": "The learned potential PET-MAD-S v1.6.0 and then PET-OMat-S v1.0.0, corrected to this case's 16 r²SCAN+rVV10 points, proposed the structures. From 14 unlike places it found 2 sites and traced 5 paths between sites, and 6 exchanges with one surface atom, of which DFT followed the lowest if it came within about 0.6 eV of the hops. Every energy here is DFT's, but which sites a saddle joins, and the stability of each point in other directions, rest on that corrected potential. An exchange that DFT didn't follow can still end far below the adatom's lowest site.", "left_out": "The energies have no zero-point or thermal part, and no spin–orbit coupling. The cell is neutral, and the surface has no defects but those named."}, "known_errors": ["No measurement on a strained, capped, alloyed or partly covered metal was compared. Against 87 measured barriers on flat faces, mostly of metals, r²SCAN+rVV10's median error is 26% (0.08 eV), more often too high than too low, which misses our mark of 20%. Between cases that share an adatom or a substrate and differ by over 0.1 eV, it has the right order in 169 of 186 pairs, with a mean error of 47% of the mean difference. The measurements have errors too, and those of different laboratories sometimes differ severalfold. On the 67 that all three have, the median errors are 25% in r²SCAN+rVV10, 26% in PBEsol and 19% in RPBE.", "Against 26 measured adsorption energies of metal atoms, nearly all on metals, r²SCAN+rVV10's median error is 26% (0.53 eV; always guessing the measured median gives 15%), and it binds too strongly in 21. That misses our mark of 10%.", "A harder search from other starts, begun on another potential, was made for 24 random cases of this sort. It changed none of 31 barriers by over 0.03 eV, and 2 more had a value in only one of the searches. Rearranged structures are only met by chance, and it met one over 0.1 eV below the usual search's lowest in 1 of those cases. In one its lowest site was 1.6 eV (20%) higher.", "In 15 random cases on flat metals, two more layers with a finer k-mesh and more vacuum changed barriers by a mean of 0.01 eV (2% of their mean size) and at most 0.03 eV, and adsorption energies by a mean of 0.04 eV (1% or less of their mean size) and at most 0.14 eV. In 1 case the larger cell gave no barrier. In one more the two cells' lowest sites were unlike structures, 2.8 eV apart.", "In 11 random cases on flat metals, a wider cell changed barriers by a mean of 0.01 eV (3% of their mean size) and at most 0.07 eV, and adsorption energies by a mean of 0.04 eV (1% of their mean size) and at most 0.11 eV. In one more the two cells' lowest sites were unlike structures, 1.1 eV apart."], "meanings": "An adsorption energy is from the clean slab and the free atom, and is negative where the atom binds. A barrier for hopping is the highest saddle on the lowest route that was found from the adatom's lowest site to a copy of it, less that site's energy. A structure counts as rearranged, and not as a site, if an atom of the slab has left its place, or if the adatom lies over 2 Å below where it would touch the slab from above (by covalent radii).", "energies_eV": {"barrier for hopping, in the easiest direction": {"r²SCAN+rVV10": 0.495, "PBEsol": 0.495, "RPBE": 0.404}, "adsorption energy": {"r²SCAN+rVV10": -3.98, "PBEsol": -3.932, "RPBE": -3.139}}, "agreement_between_methods": ["The barrier for hopping spans 0.091 eV among these 3 methods, or 20% of their mean size.", "The adsorption energy spans 0.841 eV among these 3 methods, or 23% of their mean size.", "They agree on the sign of each energy that more than one of them gives."], "rates_per_second": {"about": "At 25, 100, 250 and 400 °C, for crossing one copy of that saddle from the site that its barrier counts from, by transition-state theory with no tunnelling or recrossing. Every method takes r²SCAN+rVV10's prefactors, which treat the adatom alone, on a held slab, as a quantum harmonic oscillator. The prefactors haven't been checked against measurements, and an error of 0.1 eV in a barrier changes a rate 49-fold at 25 °C and 5.6-fold at 400 °C.", "hopping, in the easiest direction": {"prefactor": "1.8e12, 1.8e12, 1.8e12, 1.8e12 (from vibrations of 1.7, 3.4 and 5.6 THz at the site, and 3.1 and 5.8 THz across the saddle)", "r²SCAN+rVV10": "7.7e3, 3.7e5, 3.1e7, 3.5e8", "PBEsol": "7.7e3, 3.7e5, 3.1e7, 3.5e8", "RPBE": "2.7e5, 6.3e6, 2.3e8, 1.7e9", "fastest_over_slowest": "35, 17, 7.5, 4.8"}}, "routes_in_r²SCAN+rVV10": {"barrier for hopping, in the easiest direction": "Routes of this height span the whole plane. On the corrected potential one of them has 3 moves, of 2.7, 0.8 and 2.1 Å, and advances by (-1.8, 5.2) Å."}, "sites_and_saddles_in_r²SCAN+rVV10": {"lowest site": {"place": "0.3 Å from a long bridge (the lattice's own site)", "nearest_neighbours_A": "2 W at 2.52, 1 W at 2.71, 1 Ta at 3.06", "height_over_the_clean_slab's_outermost_atom_A": 1.8, "most_displaced_atom_of_the_slab": "W, by 0.05 Å", "adatom's_Bader_charge_e": -0.27, "adatom's_Hirshfeld_moment_muB": 0.0, "change_in_the_work_function_eV": -0.23, "atoms_around_the_adatom_A": "Cu 0.00 0.00 0.00; W -0.69 -1.50 -1.90; W 1.18 1.15 -1.90; W -1.60 1.13 -1.87; Ta 2.04 -1.45 -1.77; W 0.25 -0.17 -4.05; Ta -3.42 -1.46 -1.79; Ta 0.23 3.71 -1.79"}, "saddle of the hop": {"energy_over_the_lowest_site_eV": 0.495, "place": "0.2 Å from a short bridge", "nearest_neighbours_A": "1 W at 2.44, 1 Ta at 2.56", "height_over_the_clean_slab's_outermost_atom_A": 2.01, "most_displaced_atom_of_the_slab": "W, by 0.03 Å", "adatom's_Bader_charge_e": -0.23, "adatom's_Hirshfeld_moment_muB": 0.0, "change_in_the_work_function_eV": -0.32, "adatom's_rough_share_of_the_motion_along_the_path": 0.99, "atoms_around_the_adatom_A": "Cu 0.00 0.00 0.00; W 1.21 -0.01 -2.13; Ta -1.58 0.00 -2.02; W 0.26 2.58 -2.09; W -0.63 -2.57 -2.10; W 2.11 -2.58 -2.11; W -2.48 2.59 -2.12"}, "other site 1": {"energy_over_the_lowest_site_eV": 0.152, "place": "0.4 Å from a threefold site", "nearest_neighbours_A": "1 W at 2.50, 1 Ta at 2.59, 1 W at 2.67", "height_over_the_clean_slab's_outermost_atom_A": 1.86, "most_displaced_atom_of_the_slab": "W, by 0.05 Å", "adatom's_Bader_charge_e": -0.28, "adatom's_Hirshfeld_moment_muB": 0.0, "change_in_the_work_function_eV": -0.26, "atoms_around_the_adatom_A": "Cu 0.00 0.00 0.00; W 1.20 0.97 -1.97; Ta -0.68 -1.67 -1.86; W -1.59 0.94 -1.93; W 2.07 -1.64 -1.94; W 0.25 3.53 -1.97; W 0.25 -0.34 -4.13"}}, "clean_surface": {"work_function_eV": {"r²SCAN+rVV10": 4.93, "PBEsol": 4.85, "RPBE": 4.62}, "top_layer's_d_band_centre_from_the_Fermi_level_eV": {"r²SCAN+rVV10": {"Ta": 0.87, "W": 0.09}}}, "free_atom": {"moment_muB": {"r²SCAN+rVV10": 1.0, "PBEsol": 1.0, "RPBE": 1.0}}, "run_times": ["r²SCAN+rVV10 relaxation of a bulk metal in the DFT code (1 atoms): 9 s on 8 vCPUs (AMD EPYC).", "r²SCAN+rVV10 relaxation of a clean slab (64 atoms): 400 s on 16 vCPUs (AMD EPYC).", "search for sites and paths on the learned potential PET-MAD-S v1.6.0 (65 atoms): 328 s on 8 vCPUs (Intel Xeon).", "r²SCAN+rVV10 single points that steer the search in the DFT code, 4 runs (65 atoms): 57 to 537 s each on 16 vCPUs (AMD EPYC, Intel Xeon).", "search for sites and paths on the learned potential PET-OMat-S v1.0.0, corrected to the DFT points so far, 3 runs (65 atoms): 90 to 378 s each on 8 vCPUs (AMD EPYC, Intel Xeon).", "r²SCAN+rVV10 points that settle a minimum, and its search for lower states, in the DFT code, 2 runs (65 atoms): 738 to 1,229 s each on 16 vCPUs (Intel Xeon).", "r²SCAN+rVV10 points that settle a saddle, and its search for lower states, in the DFT code (65 atoms): 1,009 s on 16 vCPUs (AMD EPYC 9755).", "r²SCAN+rVV10 single point of a clean slab, with the search for lower states, in the DFT code (64 atoms): 1,522 s on 16 vCPUs (AMD EPYC).", "r²SCAN+rVV10 states of a free atom in the DFT code (1 atoms): 31 s on 8 vCPUs (AMD EPYC).", "r²SCAN+rVV10 single points for the adatom's vibrations in the DFT code, 2 runs (65 atoms): 255 to 403 s each on 16 vCPUs (AMD EPYC).", "PBEsol relaxation of a bulk metal in the DFT code (1 atoms): 8 s on 8 vCPUs (AMD EPYC).", "PBEsol relaxation of a clean slab, 2 runs (64 atoms): 21 to 858 s each on 16 vCPUs (AMD EPYC, Intel Xeon).", "PBEsol single point of a clean slab, with the search for lower states, in the DFT code (64 atoms): 403 s on 16 vCPUs (AMD EPYC).", "PBEsol states of a free atom in the DFT code (1 atoms): 11 s on 8 vCPUs (AMD EPYC).", "PBEsol points that settle a minimum, and its search for lower states, in the DFT code, 2 runs (65 atoms): 317 to 390 s each on 16 vCPUs (AMD EPYC, Intel Xeon).", "PBEsol points that settle a saddle, and its search for lower states, in the DFT code (65 atoms): 560 s on 16 vCPUs (Intel Xeon).", "RPBE relaxation of a bulk metal in the DFT code (1 atoms): 7 s on 8 vCPUs (AMD EPYC).", "RPBE relaxation of a clean slab, 2 runs (64 atoms): 28 to 447 s each on 16 vCPUs (AMD EPYC, Intel Xeon).", "RPBE single point of a clean slab, with the search for lower states, in the DFT code (64 atoms): 316 s on 16 vCPUs (Intel Xeon).", "RPBE states of a free atom in the DFT code (1 atoms): 11 s on 8 vCPUs (AMD EPYC).", "RPBE points that settle a minimum, and its search for lower states, in the DFT code, 2 runs (65 atoms): 267 to 326 s each on 16 vCPUs (AMD EPYC, Intel Xeon).", "RPBE points that settle a saddle, and its search for lower states, in the DFT code (65 atoms): 395 s on 16 vCPUs (Intel Xeon)."]}